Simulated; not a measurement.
{"fragment": "TiI4", "formula": "TiI4", "covered_by": "I*, 8 in the cell, or 5.9 a nm²", "face": "C54-TiSi₂(111)", "about": "Part of a network of reactions for the thermal atomic layer deposition of TiSi2 on itself. The slab was cut from the crystal at rev-vdW-DF2's lattice (a = 4.805, b = 8.267, c = 8.541 Å), and is 6.9 Å thick, with its lowest 42% of atoms held and Si outermost. In rev-vdW-DF2 it had the lowest surface energy of 26 endings of 9 low-index faces that aren't polar, each in its smallest cell, at chemical potentials midway between those of the film's equilibria with its two neighbouring solids. In rev-vdW-DF2's tests of this slab with Cl, CO and an adatom, a finer k-mesh than the energies' moved an energy of adsorption by up to 0.01 eV (1.1%), a wider cell (where the site was the same) by 0.006 eV (0.5%), and more held layers by 0.04 eV (3.5%), where the percentages are of those energies' mean size. The film is taken to be this form of the crystal, though it may grow in another, or be amorphous.", "method": "Plane-wave PAW DFT in our DFT code. rev-vdW-DF2 made the structures and vibrations, from starts that learned potentials proposed, and r²SCAN+rVV10, optB88-vdW and RPBE are single points on those structures. optB88-vdW is close kin to rev-vdW-DF2, so their agreement shows little. RPBE has no dispersion, so it binds large fragments too weakly, to the slab and to each other. A star marks what is adsorbed. Energies are electronic, with no zero-point energy unless they say so. PET-MAD ran with D3 dispersion. The slab is Ti24Si48, with its lowest 30 atoms held, in a cell of 1.36 nm² by 27.5 Å, with a dipole correction. Its k-mesh is 2×2 shifted for structures and 3×3 for energies, which are extrapolated from a Gaussian smearing of 0.2 eV. Each energy had a search for lower electronic states. rev-vdW-DF2's also tested for a magnet, and the other methods have spin only where it found one. In a bond or a structure the slab's atoms are marked (s) and the layer's (l), and z is from the slab's highest atom under the layer alone. Atoms count as bonded within 1.22 times the sum of their covalent radii plus 0.1 Å, and hollows of different stacking aren't told apart. Wavenumbers are with the slab held still, so by the reduced mass the stretch of a bond to one of its atoms is too low, by up to about half where that atom is much the lighter. The layer is held still too, so the stretch of a heavy atom's bond to one of its light atoms can be several times too low. The layer's copies are spectators, and whatever the equation names is added to them. Every structure has that same count, which stay whole on the slab but are arranged anew, and its energy is taken against the layer alone, as its own search arranged it, which needn't be the lowest way. What is added can squeeze the spectators into the rest of a small cell, which can cost more than on a wide face at this coverage. Only a metal atom that is added, bare or in a complex, may bond to spectators, and not if one of its ligands is their like. Any other bond to one counts as another species, and so as another step. Whether such a layer would form, or last at a process's temperature, isn't tested here.", "the_layer_alone_in_rev-vdW-DF2": {"copies_by_their_bonds": {"I to 1 Si and 1 Ti": 6, "I to 1 Si": 2}}, "known_errors": ["Against 9 binding energies of H, O and small molecules on Ru, Rh and Ir, derived from measurements, the mean absolute error was 0.33 eV (29% of the mean size) in rev-vdW-DF2, 0.49 (43%) in r²SCAN+rVV10, 0.33 (29%) in optB88-vdW and 0.29 (25%) in RPBE. In rev-vdW-DF2, all of them were too strong. RPBE's error is mostly that of NH₃ and two alkanes, which it binds too weakly or not at all. In rev-vdW-DF2, 7 differences between them of over 0.2 eV (0.61 on average) were 25% off, and 100% had the right sign. So rev-vdW-DF2 missed our pass mark (0.2 eV and 25%, with differences under 50% off and 85% right in sign). Trends between faces are barely tested. No measured case had a halogen, a precursor or a large ligand, or was on Mo or a compound.", "In all 26 whole reactions that were checked against tabulated enthalpies (of metal halides, carbonyls and RuO₄), all four methods put the way from the gaseous precursor to the film too far uphill, by a mean 1.6 to 1.9 eV a molecule (47% to 57% of the mean size). Their spread doesn't show this error, and how it's shared among the steps is unknown.", "That check is of clean faces. Among spectators only two values were checked, water's binding among O on Ru and CO's barrier to burning among O on Rh (with 0.44 of a layer, against the measured 0.5), and the mean absolute error was 0.18 eV (20% of the mean size) in rev-vdW-DF2, 0.33 (37%) in r²SCAN+rVV10, 0.18 (21%) in optB88-vdW and 0.27 (30%) in RPBE. These are too few for a pass.", "A lower arrangement may exist. A fragment that is no step's reactant has seldom had such a start.", "Of 161 random states and tops on covered faces, a search twice as long from another seed found one lower by over 0.1 eV for 29 (18%), by 1.12 eV at most, and only a higher one for 25. It found one for 1 of the 2 that had none.", "In 14 random cases with no spin in the narrower cells, VASP's r²SCAN+rVV10 gave the saddles' heights over their two ends within 0.008 eV of this program's on average (1.0% of their mean size), and 0.04 eV at worst."], "search": "The learned potential PET-MAD relaxed 112 starts, and then 96 changes to the lowest. The starts brought the free molecule down onto the layer or into a hole in it, or took its poses from the clean face, so a lower form may lie behind a barrier. Some were set aside, as two spectators came within bonding distance (15 starts); one of the slab's atoms left its site (14 starts); it bonded to a spectator (5 starts); a spectator rose out of contact with the slab (2 starts); it broke up (1 start). Another learned potential relaxed the lowest again. DFT relaxed 6 of the proposed structures.", "reaction": "TiI4(g) → TiI4*", "its_energy_eV": {"covered": {"rev-vdW-DF2": -0.62, "r²SCAN+rVV10": -0.61, "optB88-vdW": -0.8, "RPBE": 0.58, "range": "1.38 eV, 211% of their mean size (0.19 eV without RPBE)", "signs": "differ, but only by RPBE's"}, "clean": {"rev-vdW-DF2": -1.5, "r²SCAN+rVV10": -1.43, "optB88-vdW": -1.44, "RPBE": 0.15}}, "rise_from_the_clean_face_eV": {"rev-vdW-DF2": 0.88, "r²SCAN+rVV10": 0.82, "optB88-vdW": 0.64, "RPBE": 0.43, "range": "0.45 eV, 65% of their mean size (0.24 eV without RPBE)", "signs": "agree"}, "in_rev-vdW-DF2": {"bonded": "no bond to the slab", "bonded_on_the_clean_face": "Ti to 2 Si; I to 1 Si and 1 Ti (×2); I to 1 Si", "bonds_to_the_slab_Å": "none, and the nearest contact is 3.40 Å", "own_bonds_Å": {"Ti1–I2": 2.56, "Ti1–I3": 2.56, "Ti1–I4": 2.55, "Ti1–I5": 2.55}, "bader_charge_e": -0.02, "bader_charges_e": {"Ti1": 1.54, "I2": -0.4, "I3": -0.38, "I4": -0.39, "I5": -0.39}, "work_function_eV": {"the_layer_alone": 4.99, "with_it": 5.0}, "wavenumbers_cm-1": "5 9 10 19 22 30 50 51 61 62 66 153 305 315 321", "to_the_nearest_spectators_Å": ["I3–I(l) 3.99", "I3–I(l) 4.05", "I3–I(l) 4.09"], "structure_Å": "Ti1 0.00 0.00 5.01; I2 1.99 -1.59 4.76; I3 -0.84 0.64 2.68; I4 0.71 2.14 6.19; I5 -1.91 -1.16 6.23; I(l) -4.68 0.68 1.60; I(l) -1.69 4.44 1.57; I(l) 0.15 -3.11 1.39"}, "notes": ["TiI4* is bound differently on the clean face (Ti to 2 Si; I to 1 Si and 1 Ti (×2); I to 1 Si), so the two faces' values are of unlike states."], "doubts": ["Some of these results are doubtful; see the notes after them."], "notes_on_the_results": {"doubts": ["In rev-vdW-DF2 2 of 5 starts of TiI4* on the clean face didn't stay as they were. The lowest of those became TiI3* + I*, 0.71 eV below the given state, which may be short-lived."]}, "run_times": ["a search for a fragment's layers with the learned potential PET-MAD (90 atoms): 1,979 s on 16 vCPUs (AMD EPYC).", "anneals by molecular dynamics, and relaxations with a learned potential, and not DFT (80 atoms): 102 s on one shared H100.", "relaxations with a learned potential, and not DFT, 2 runs (80 to 85 atoms): 1 s each on one shared H100.", "rev-vdW-DF2 relaxation of a slab in our DFT code, 11 runs (80 to 85 atoms): 59 to 515 s each on 16 vCPUs (AMD EPYC, Intel Xeon).", "rev-vdW-DF2 single point on a slab in our DFT code, with a search for lower electronic states, 4 runs (80 to 85 atoms): 53 to 300 s each on 16 vCPUs (AMD EPYC, Intel Xeon).", "a search for a fragment's poses with the learned potential PET-MAD (77 atoms): 637 s on 16 vCPUs (AMD EPYC).", "a search for a fragment's poses among spectators with the learned potential PET-MAD (85 atoms): 640 s on 16 vCPUs (AMD EPYC).", "r²SCAN+rVV10 single point on a slab in our DFT code, with a search for lower electronic states, 2 runs (80 to 85 atoms): 117 to 189 s each on 16 vCPUs (AMD EPYC).", "optB88-vdW single point on a slab in our DFT code, with a search for lower electronic states, 2 runs (80 to 85 atoms): 52 to 125 s each on 16 vCPUs (AMD EPYC, Intel Xeon).", "RPBE single point on a slab in our DFT code, with a search for lower electronic states, 2 runs (80 to 85 atoms): 45 to 54 s each on 16 vCPUs (AMD EPYC).", "rev-vdW-DF2 force constants of an adsorbate by finite differences in our DFT code (85 atoms): 547 s on 16 vCPUs (AMD EPYC)."]}